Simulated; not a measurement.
{"formula": "ZrRhCu2", "space_group": "I-4m2", "property": "optical response and colour of a metal", "method": {"name": "r²SCAN", "program": "dft", "known_error": "In our tests on 21 metals, its reflectance near 633 nm missed the measured one by 4 percentage points in the median, but by 19 to 28 in copper, TiN and AuAl₂, and in an earlier test by 38 in VN."}, "notes": ["The spectrum is that of independent particles, without local fields or spin–orbit coupling. The free electrons' damping isn't calculated, but taken as 0.1 eV. The transitions between bands are smeared by 0.1 eV, and their lifetimes, which would smooth peaks and dips, are left out.", "A reflectance is a flat surface's at normal incidence, and the colour is that of its mirror reflection in daylight. They and ε are means over polarisations. The film is free-standing and has that mean ε, and the sunlight is AM1.5G. The sphere is far smaller than the wavelength, and a value for a range is a mean over photon energy. The dip is the lowest clear local minimum from 390 to 750 nm, and its place is only rough.", "r²SCAN puts the filled d bands of Cu too high, so any transitions from them begin too low, in a true metal by some tenths of an eV.", "The lowest plasmon is taken as the first energy at which ε₁ rises through zero with an ε₂ under 2, or under 5 if that zero is sharp. The strongest peak of energy loss can lie far higher. Over 8 eV ε₁ often grazes zero, so the plasmon can be many eV wide, and another zero could have counted. Its energy hasn't been tested against measurement."], "caution": "The crystal's structure or ground state is in some doubt; see the notes after the results.", "structure": {"cell": {"a": 3.861, "c": 7.798}, "sites": [["Zr", "2a", 0, 0, 0], ["Rh", "2c", 0, 0.5, 0.25], ["Cu", "2b", 0, 0, 0.5], ["Cu", "2d", 0, 0.5, 0.75]], "relaxed_in": "r²SCAN", "starting_structure": "a calculated one from the Alexandria database"}, "values": {"unscreened_plasma_energy_of_free_electrons_eV": 4.24, "least_unscreened_plasma_energy_over_polarisations_eV": 4.18, "polarisation_of_plasmon_and_onset": "none, as they are those of the mean ε", "lowest_plasmon_eV": 13.84, "interband_onset_eV": null, "reflectance_percent": {"450 nm": 55, "550 nm": 57, "633 nm": 55, "650 nm": 55}, "permittivity_at_633_nm": {"ε1": 12, "ε2": 28}, "dip_in_reflectance": {"wavelength_nm": 400, "reflectance_percent": 49}, "interband_ε2": {"0.5 eV": 6.4, "0.75 eV": 7.1, "1 eV": 14, "1.25 eV": 23, "1.5 eV": 24, "2 eV": 28, "3 eV": 16, "5 eV": 11}, "colour_CIELAB": {"L*": 80, "a*": -2, "b*": 2, "C*": 3}, "sunlight_absorbed_by_an_opaque_piece_percent": 46, "daylight_through_a_10_nm_film_percent": 15, "width_of_hyperbolic_range_eV": 0.0, "absorption_of_a_small_sphere_in_water_um2_per_um3": {"400 to 700 nm": 11, "700 to 1350 nm": 3.2}, "mean_interband_ε2_from_800_to_2500_nm": 15}, "ground_state": {"method": "r²SCAN", "program": "dft", "energy_above_hull_meV_per_atom": 64, "magnetic_order": "none"}, "notes_on_the_results": {"notes": ["The free electrons' plasma energy is 4.24 eV (4.3 across c and 4.2 along c). The mean ε₁ first rises through zero at 0.72 eV, but with an ε₂ of 11 that is too damped to count as a plasmon. The lowest zero that is sharp, or has little loss, is the plasmon at 13.84 eV.", "Up to 8 eV, the mean ε₂ of the transitions between bands has a local peak of 29 at 2.1 eV. It is already over 1 at 0.3 eV, the lowest energy that is looked at, so no onset is given. A clear window, in which it stays under 1 just above the plasmon, is looked for only where the plasmon lies under 5 eV.", "At 633 nm, depending on the polarisation, it reflects 56% across c and 52% along c, a contrast of 4 points.", "Between 0.5 and 5 eV, a small sphere of it in water absorbs with its most prominent peak at 0.70 eV, where its cross-section for each volume is 6.4 μm² per μm³ and ε is −1.9 + 11i for the polarisation that absorbs most. By 5 eV that cross-section has risen further, to 45. The sphere's plasmon needs ε₁ near −3.5 and a small ε₂.", "From 2.28 eV to 2.73 eV, ε₁ is negative for one polarisation and positive for another, and that is the widest of several such stretches. But to count as hyperbolic it has to be larger in size than ε₂ in both, and no such range is 0.05 eV wide. Within that stretch it comes nearest at 2.52 eV, where ε is −3.3 + 21i across c and 12 + 32i along c.", "The remaining notes are on the crystal's structure and ground state.", "Another structure of this formula, one from Alexandria in space group I4/mmm, lies 62 meV per atom below the crystal."]}, "run_times": {"this_property": ["r²SCAN single point with independent-particle optics (4 atoms, 1,024 k-points, 63 bands, k·p interpolation between the k-points): 51 s on 4 vCPUs (Intel Xeon)."]}}